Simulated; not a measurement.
{"formula": "Pr4Ni7In8", "space_group": "Cmmm", "property": "orbital make-up of the electronic states", "method": {"name": "r²SCAN, with Löwdin's projections of the states", "program": "our DFT code", "known_error": "In our tests on 61 crystals, our DFT code and VASP agreed within 0.05 eV on a centre and 1 point on a share nine times in ten, but another choice of orbitals often changes a share by 10 to 60% of itself, and typically moves a centre by 0.1 eV, or by 0.3 for an early metal's d and 0.7 for a metal's p."}, "notes": ["Our DFT code projects the states on free atoms' orbitals, made orthogonal by Löwdin's method, and our own script averages over energy, so counts and shares are approximate.", "A shell's centre is the mean energy of the middle 80% of its filled states, over all its element's atoms, and its marks are the means around their 10% and 90% points. Its count includes its share of the bonds, so a formally empty shell has one too.", "Energies are from the Fermi level, and states are counted down to −12 eV, or −17 for Pr 5d, In 5s and In 5p. A shell may have gaps between its marks, so its centre is a mean and needn't be a level. Weight in a distant band can pull a mark far out, and the centre too.", "Densities of states are of both spins, and are converged to about 5%, except beside narrow peaks and in dips. Those at the Fermi level are averaged over about 0.1 eV, so beside a steep edge they take in its tail.", "The rest of the states lies in shells that aren't named, such as most elements' outer s, or in no orbital, as between the atoms. Most metals' empty p shells aren't projected on, so their neighbours' counts and shares take in part of that weight.", "The d shell of Pr is wide enough to take in part of the neighbours' states, so its weight in the filled states and at the Fermi level can be too high.", "These states are calculated without spin–orbit coupling, which would split In 5p.", "The remaining notes are on the crystal's structure and ground state.", "Pr is calculated as trivalent, with its 4f electrons held in the core, so their moment and levels are left out. Its PAW file is pslibrary's, regenerated with an added f projector that was set by agreement with VASP."], "values": {"filled_shells": {"Pr 5d": {"electrons_per_atom": 2.3, "centre_eV": -2.31, "lower_mark_eV": -5.9, "upper_mark_eV": -0.4}, "Ni 3d": {"electrons_per_atom": 8.9, "centre_eV": -1.73, "lower_mark_eV": -2.8, "upper_mark_eV": -0.8}, "In 5s": {"electrons_per_atom": 1.1, "centre_eV": -5.92, "lower_mark_eV": -8.2, "upper_mark_eV": -2.4}, "In 5p": {"electrons_per_atom": 2.2, "centre_eV": -2.77, "lower_mark_eV": -6.4, "upper_mark_eV": -0.5}}, "states_at_the_fermi_level_per_eV_per_atom": 0.51, "mean_states_per_eV_per_atom_in_ranges_from_the_fermi_level": {"−1.5 to 0 eV": 1.17, "−0.3 to 0 eV": 0.54, "0 to 0.3 eV": 0.54, "0 to 1.5 eV": 0.52}, "shares_at_the_fermi_level_percent": {"Ni 3d": 39, "In 5p": 28, "Pr 5d": 24, "In 5s": 3, "the rest": 7}, "states_at_the_fermi_level_per_eV_per_atom_of_its_element": {"Pr 5d": 0.57, "Ni 3d": 0.53, "In 5s": 0.038, "In 5p": 0.33}}, "structure": {"cell": {"a": 14.662, "b": 24.032, "c": 4.353}, "sites": [["Pr", "4g", 0.3168, 0, 0], ["Pr", "4j", 0, 0.105, 0.5], ["Pr", "8p", 0.1714, 0.3235, 0], ["Ni", "4h", 0.1235, 0, 0.5], ["Ni", "8p", 0.1387, 0.153, 0], ["Ni", "8p", 0.1445, 0.0538, 0], ["Ni", "8q", 0.095, 0.4051, 0.5], ["In", "2a", 0, 0, 0], ["In", "2c", 0.5, 0, 0.5], ["In", "4i", 0, 0.2211, 0], ["In", "4i", 0, 0.4133, 0], ["In", "4j", 0, 0.3104, 0.5], ["In", "8q", 0.1582, 0.2155, 0.5], ["In", "8q", 0.2251, 0.0936, 0.5]], "relaxed_in": "r²SCAN", "starting_structure": "a calculated one from the Materials Project"}, "ground_state": {"method": "r²SCAN", "program": "our DFT code", "energy_above_hull_meV_per_atom": 2, "magnetic_order_without_4f_moments": "none"}, "notes_on_the_results": {"notes": ["Within 1.5 eV of the Fermi level the density of states, per eV and atom and averaged over about 0.1 eV, is highest (2.54) at the lower end of that range. Within 1.5 eV of the Fermi level it is lowest (0.45) at +0.50 eV."]}, "run_times": {"this_property": ["Our DFT code, r²SCAN single point with density of states (38 atoms, 72 k-points, 540-point k-mesh for the density of states): 8.2 min on 16 vCPUs (Intel Xeon)."]}}